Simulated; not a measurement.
{"material": "amorphous SiO₂/largely crystalline HfO₂ with an oxide layer of 50% Be and 50% Sn", "family": "dipole layers between amorphous silica and largely crystalline hafnia", "design": {"dopant": "Sn", "codopant": "Be", "share": 50}, "added_cations_1e14_per_cm2": {"Be": 3.63, "Sn": 3.63}, "method": "Learned potentials made this structure. NEP89 quenched the two films, and PET-MAD relaxed them, and then, with every mass set to 25 u, melted the middle of the stack at 5000 K, held it at 3200 K for 4.5 ps, cooled it to 1400 K in 9 ps and then to 100 K, and relaxed it. r²SCAN at 500 eV (PAW, Γ point, dipole correction) then relaxed it for up to 12 steps, towards 0.12 eV/Å. Atoms tagged 0 stayed where the potentials put them, and those tagged 2 moved as one body. The undoped stacks' and crystalline oxides' values were calculated beforehand in the DFT code, with the same PAW files. A threshold shift is the vacuum step of a blank, which is the same stack with a layer of HfO₂, less this stack's.", "check_against_measurements": "This method missed its check: for six elements, differences between mean shifts were 0.32 V off, where 0.25 was allowed and predicting no change gives 0.44. That supports a large change's direction, and not its size. The other quantities are unchecked. No measured shift was compared for Be. No measured shift was compared for Sn.", "limits": "There is no silicon channel, gate metal or fixed charge, and the layer was put at the interface by hand. The potentials have no explicit long-range electrostatics. PET-MAD's energies favour large dipoles more than r²SCAN's do, so it probably exaggerates differences between layers. The slab's free faces can set its gap. The melt's height is fixed by an assumed volume for each oxide, which the added thickness mostly repeats.", "note": "This is one small glass. Its step scatters from glass to glass by 0.6 to 1.2 V, depending on the layer, so only the mean of many is a prediction. A state's shares are as the DFT code divides it among the atoms, and another division would give other shares.", "zero_of_the_shifts": "The blank only adds HfO₂ to HfO₂, which should shift nothing, yet its vacuum step lies 0.26 ± 0.05 V from that of the stack with no layer, for an unknown cause. So the zero of these shifts is unsure by about that much, and those from the blank were mostly more negative than the measured ones.", "threshold_shift_of_all_cells_V": {"mean": -0.002, "standard_error": 0.074, "cells": 120, "mean_from_the_stack_with_no_layer": 0.257}, "r2SCAN": {"vacuum_step_hafnia_less_silica_eV": -1.474, "slab_gap_eV": 3.066, "highest_filled_state_shares": {"O": 0.95, "Si": 0.0, "Hf": 0.05, "Sn": 0.0, "Be": 0.0}, "lowest_empty_state_shares": {"O": 0.56, "Si": 0.01, "Hf": 0.1, "Sn": 0.31, "Be": 0.02}, "threshold_shift_V": 0.303, "largest_force_left_eV_per_angstrom": 0.067, "dopants": {"Be": {"effective_coordination_number": 3.04, "oxygen_bond_angstrom": 1.553, "share_of_its_oxygens_on_Si": 0.54, "share_of_its_oxygens_on_Hf": 0.54}, "Sn": {"effective_coordination_number": 4.61, "oxygen_bond_angstrom": 2.01, "share_of_its_oxygens_on_Si": 0.12, "share_of_its_oxygens_on_Hf": 0.88}}, "Si_O_Si_bridges": 44, "oxygens_on_one_Si": 8, "O_O_bonds": 0}, "structure_from_the_learned_potentials": {"cell_angstrom": [10.5, 10.5, 28.0], "elements": "O O O O O Si Si O O O O O O O Si O O Si O O O Si Si Si Si O O Si O O O Si O Si O O O O O O O Si O O O Si O Si O O Si Si O O Si O Si O O Si Si O O O Si O Si O O Si O Si Hf Hf Hf Hf Hf O O O O Hf O O Hf O Hf Hf Hf O O O O Hf O Hf O O O O O O O O O O O O O O O Hf Hf O Hf O Hf O O O Hf O Hf O O O O Hf O Hf O Hf Hf Hf O O O O O O O O O Hf O Sn O O Be Be O O Sn O O O O O Sn O Sn O Be Be", "tags": "11101111001111100001111010001011000001101101100001000001001011000110000121212121212221212211122211122221221121121221221211112211111121221221221111111111111111111111", "positions_angstrom": [[3.028, 8.534, 12.907], [2.376, 8.096, 10.387], [2.179, 4.729, 9.885], [6.349, 4.383, 5.566], [6.968, 8.966, 9.108], [3.088, 7.451, 11.671], [1.732, 4.681, 11.437], [4.624, 7.069, 11.302], [3.03, 7.819, 5.918], [0.044, 4.913, 8.296], [10.458, 0.196, 9.846], [8.138, 3.393, 11.933], [9.248, 10.434, 13.815], [6.198, 5.034, 11.324], [2.862, 10.145, 13.157], [4.617, 9.996, 6.087], [5.6, 1.878, 5.572], [1.66, 4.864, 8.353], [2.139, 3.711, 7.32], [6.23, 9.906, 18.814], [6.614, 8.484, 15.091], [6.618, 3.479, 11.296], [2.488, 9.156, 9.185], [7.954, 4.515, 5.83], [6.071, 6.536, 10.747], [3.749, 8.804, 8.267], [10.024, 2.492, 7.252], [2.183, 3.877, 5.7], [6.596, 2.896, 9.784], [4.959, 3.397, 7.646], [1.588, 2.254, 10.529], [9.58, 3.112, 11.245], [3.728, 3.622, 5.27], [8.817, 10.15, 5.966], [9.662, 0.844, 5.235], [1.021, 2.878, 5.104], [1.15, 9.013, 8.265], [5.72, 2.607, 12.307], [6.24, 6.497, 9.12], [2.187, 6.271, 7.758], [2.128, 6.172, 12.04], [5.174, 1.596, 13.422], [5.723, 0.973, 8.045], [9.39, 8.44, 9.678], [2.514, 0.123, 9.868], [6.803, 7.678, 8.117], [1.872, 5.429, 5.291], [10.202, 9.527, 8.749], [5.679, 7.827, 6.948], [4.262, 0.392, 12.752], [5.149, 3.364, 6.018], [10.038, 2.383, 5.624], [9.385, 9.998, 7.468], [8.171, 4.303, 7.446], [5.798, 0.552, 6.463], [4.156, 2.267, 9.821], [9.48, 3.697, 8.194], [8.848, 3.365, 5.084], [0.116, 4.332, 11.639], [4.233, 8.568, 6.753], [7.956, 8.78, 10.419], [9.309, 3.091, 9.666], [7.244, 10.468, 6.083], [8.555, 5.945, 5.314], [9.135, 7.288, 6.033], [2.411, 3.746, 12.622], [5.368, 2.362, 8.835], [8.223, 7.359, 7.392], [0.26, 7.228, 6.211], [1.817, 6.752, 6.246], [8.934, 8.699, 5.232], [0.936, 0.858, 10.953], [0.864, 1.319, 22.48], [4.712, 4.624, 18.737], [3.459, 3.069, 21.395], [8.092, 8.383, 18.544], [8.707, 6.569, 21.372], [6.245, 1.522, 17.044], [2.342, 4.818, 21.099], [7.261, 5.936, 14.741], [7.587, 4.82, 21.087], [2.285, 2.734, 17.673], [4.83, 3.073, 22.868], [7.272, 10.063, 22.905], [6.124, 1.317, 22.491], [8.954, 10.146, 19.184], [3.46, 6.571, 21.392], [9.974, 1.34, 18.668], [8.705, 10.069, 21.371], [2.016, 3.066, 22.916], [1.926, 2.567, 15.634], [0.982, 5.941, 18.174], [9.953, 3.313, 14.345], [6.124, 4.819, 22.488], [10.074, 3.068, 22.847], [0.868, 4.816, 22.482], [8.103, 10.4, 16.065], [6.506, 0.916, 14.208], [6.122, 4.912, 17.291], [4.869, 1.325, 20.909], [4.869, 8.319, 20.908], [7.273, 6.569, 22.902], [2.015, 6.569, 22.908], [3.674, 10.213, 19.286], [7.588, 8.318, 21.084], [10.116, 1.322, 20.89], [9.992, 1.586, 11.815], [3.582, 2.877, 19.247], [10.117, 8.323, 20.892], [0.652, 3.129, 18.683], [6.047, 3.026, 19.004], [6.126, 8.316, 22.486], [8.903, 5.012, 15.104], [7.272, 3.07, 22.905], [0.868, 8.32, 22.479], [4.034, 6.493, 19.184], [3.457, 10.072, 21.391], [4.828, 10.072, 22.863], [8.755, 6.588, 19.273], [2.014, 10.069, 22.912], [2.41, 9.815, 16.746], [1.467, 8.086, 15.764], [5.103, 1.145, 18.776], [2.708, 8.246, 17.935], [10.075, 6.57, 22.846], [4.828, 6.57, 22.868], [7.611, 3.347, 15.331], [4.638, 8.472, 18.734], [4.512, 9.431, 16.708], [2.398, 6.519, 16.902], [8.708, 3.092, 19.182], [9.996, 4.957, 18.796], [8.705, 3.07, 21.372], [8.597, 1.64, 15.018], [2.341, 1.321, 21.097], [10.116, 4.817, 20.894], [1.55, 0.134, 12.306], [2.343, 8.322, 21.098], [4.867, 4.824, 20.909], [1.093, 0.596, 17.7], [10.072, 10.075, 22.845], [7.588, 1.318, 21.093], [4.122, 6.639, 15.902], [7.401, 3.242, 17.489], [4.294, 2.266, 14.561], [6.089, 10.323, 15.92], [2.651, 0.05, 14.767], [8.933, 4.813, 17.042], [3.223, 1.593, 15.372], [2.862, 1.646, 9.926], [9.127, 1.976, 16.921], [3.544, 1.24, 17.021], [1.394, 3.822, 14.268], [7.295, 7.51, 11.25], [3.168, 4.522, 17.351], [9.701, 7.111, 14.389], [8.117, 10.017, 11.406], [6.322, 7.574, 17.848], [6.032, 6.65, 16.065], [1.079, 5.566, 15.218], [8.657, 8.74, 14.985], [8.953, 8.063, 16.863], [9.06, 0.248, 12.286], [0.644, 7.098, 14.93]]}, "structure_after_r2SCAN": {"cell_angstrom": [10.5, 10.5, 28.0], "elements": "O O O O O Si Si O O O O O O O Si O O Si O O O Si Si Si Si O O Si O O O Si O Si O O O O O O O Si O O O Si O Si O O Si Si O O Si O Si O O Si Si O O O Si O Si O O Si O Si Hf Hf Hf Hf Hf O O O O Hf O O Hf O Hf Hf Hf O O O O Hf O Hf O O O O O O O O O O O O O O O Hf Hf O Hf O Hf O O O Hf O Hf O O O O Hf O Hf O Hf Hf Hf O O O O O O O O O Hf O Sn O O Be Be O O Sn O O O O O Sn O Sn O Be Be", "tags": "11101111001111100001111010001011000001101101100001000001001011000110000121212121212221212211122211122221221121121221221211112211111121221221221111111111111111111111", "positions_angstrom": [[3.037, 8.51, 12.857], [2.377, 8.09, 10.363], [2.189, 4.708, 9.872], [6.349, 4.383, 5.566], [6.957, 8.975, 9.082], [3.086, 7.425, 11.634], [1.734, 4.669, 11.415], [4.622, 7.046, 11.276], [3.03, 7.819, 5.918], [0.044, 4.913, 8.296], [10.425, 0.236, 9.789], [8.117, 3.384, 11.924], [9.157, 10.364, 13.701], [6.231, 5.045, 11.315], [2.794, 10.109, 13.037], [4.617, 9.996, 6.087], [5.6, 1.878, 5.572], [1.66, 4.864, 8.353], [2.139, 3.711, 7.32], [5.952, 9.841, 18.548], [6.41, 8.404, 14.863], [6.602, 3.482, 11.268], [2.487, 9.157, 9.174], [7.954, 4.515, 5.83], [6.08, 6.541, 10.738], [3.749, 8.804, 8.267], [10.024, 2.492, 7.252], [2.183, 3.877, 5.7], [6.603, 2.903, 9.758], [4.959, 3.397, 7.646], [1.588, 2.255, 10.52], [9.564, 3.104, 11.24], [3.728, 3.622, 5.27], [8.817, 10.15, 5.966], [9.662, 0.844, 5.235], [1.021, 2.878, 5.104], [1.15, 9.013, 8.265], [5.67, 2.621, 12.248], [6.249, 6.497, 9.115], [2.187, 6.271, 7.758], [2.12, 6.16, 12.004], [5.064, 1.574, 13.293], [5.723, 0.973, 8.045], [9.395, 8.444, 9.685], [2.491, 0.133, 9.836], [6.803, 7.678, 8.117], [1.872, 5.429, 5.291], [10.202, 9.527, 8.749], [5.679, 7.827, 6.948], [4.137, 0.413, 12.568], [5.149, 3.364, 6.018], [10.038, 2.383, 5.624], [9.385, 9.998, 7.468], [8.171, 4.303, 7.446], [5.798, 0.552, 6.463], [4.156, 2.271, 9.814], [9.48, 3.697, 8.194], [8.848, 3.365, 5.084], [0.107, 4.325, 11.645], [4.233, 8.568, 6.753], [7.942, 8.794, 10.386], [9.307, 3.099, 9.664], [7.244, 10.468, 6.083], [8.555, 5.945, 5.314], [9.135, 7.288, 6.033], [2.392, 3.733, 12.599], [5.367, 2.362, 8.827], [8.223, 7.359, 7.392], [0.26, 7.228, 6.211], [1.817, 6.752, 6.246], [8.934, 8.699, 5.232], [0.923, 0.852, 10.89], [0.524, 1.259, 22.202], [4.403, 4.559, 18.457], [3.119, 3.01, 21.117], [7.837, 8.316, 18.284], [8.367, 6.509, 21.094], [6.034, 1.432, 16.814], [2.002, 4.758, 20.821], [6.971, 5.848, 14.483], [7.247, 4.76, 20.809], [1.984, 2.648, 17.455], [4.49, 3.014, 22.59], [6.932, 10.004, 22.627], [5.784, 1.258, 22.213], [8.662, 10.092, 18.914], [3.12, 6.511, 21.114], [9.687, 1.284, 18.429], [8.365, 10.009, 21.093], [1.676, 3.007, 22.638], [1.745, 2.475, 15.41], [0.699, 5.897, 17.969], [9.774, 3.235, 14.195], [5.784, 4.759, 22.21], [9.734, 3.009, 22.569], [0.528, 4.757, 22.204], [7.913, 10.289, 15.885], [6.362, 0.81, 14.034], [5.832, 4.851, 17.025], [4.529, 1.266, 20.632], [4.529, 8.26, 20.63], [6.933, 6.509, 22.625], [1.674, 6.51, 22.631], [3.378, 10.146, 19.001], [7.248, 8.259, 20.806], [9.776, 1.263, 20.612], [9.982, 1.579, 11.778], [3.275, 2.826, 19.001], [9.777, 8.263, 20.614], [0.347, 3.082, 18.437], [5.736, 2.971, 18.726], [5.786, 8.257, 22.209], [8.615, 4.925, 14.823], [6.932, 3.01, 22.627], [0.528, 8.26, 22.201], [3.729, 6.423, 18.884], [3.117, 10.012, 21.113], [4.488, 10.012, 22.585], [8.433, 6.505, 19.005], [1.673, 10.01, 22.634], [2.176, 9.77, 16.557], [1.2, 8.07, 15.536], [4.822, 1.086, 18.51], [2.433, 8.19, 17.71], [9.735, 6.51, 22.568], [4.488, 6.511, 22.59], [7.362, 3.258, 15.055], [4.371, 8.396, 18.469], [4.269, 9.355, 16.465], [2.122, 6.458, 16.691], [8.391, 3.035, 18.919], [9.697, 4.902, 18.522], [8.365, 3.01, 21.094], [8.393, 1.559, 14.818], [2.001, 1.262, 20.819], [9.776, 4.758, 20.616], [1.454, 0.035, 12.209], [2.003, 8.263, 20.82], [4.527, 4.764, 20.631], [0.835, 0.581, 17.474], [9.732, 10.015, 22.567], [7.248, 1.259, 20.816], [3.851, 6.601, 15.701], [7.108, 3.188, 17.223], [4.196, 2.207, 14.455], [5.9, 10.214, 15.74], [2.544, 0.029, 14.612], [8.658, 4.748, 16.759], [3.078, 1.544, 15.213], [2.868, 1.644, 9.929], [8.851, 1.923, 16.696], [3.33, 1.195, 16.844], [1.191, 3.782, 14.12], [7.29, 7.533, 11.235], [2.861, 4.447, 17.096], [9.466, 7.028, 14.155], [8.078, 10.073, 11.309], [6.069, 7.516, 17.578], [5.761, 6.578, 15.806], [0.884, 5.54, 15.018], [8.463, 8.655, 14.782], [8.74, 7.946, 16.639], [9.058, 0.234, 12.195], [0.406, 7.05, 14.709]]}, "run_times": ["melt and quench of 2 cells with the learned potential PET-MAD, 64 runs (164 atoms): 2,167 to 7,486 s each on 4 vCPUs (AMD EPYC, Intel Xeon).", "r²SCAN relaxation, 128 runs (164 atoms): 135 to 988 s each on 16 vCPUs (AMD EPYC, Intel Xeon).", "HSE06 single point, 4 runs (164 atoms): 730 to 1,393 s each on 16 vCPUs (AMD EPYC, Intel Xeon)."]}